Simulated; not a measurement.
{"formula": "GeSiSe3", "space_group": "C2/m", "property": "point defect", "of": {"defect": "F on Se's site", "site": ["Se", "4i", 0.312, 0, 0.1205]}, "method": {"name": "r²SCAN+rVV10 supercell at one k-point, searched from several starting structures in PBEsol, corrected for its size, and set against HSE06's band edges", "program": "VASP 6.6.1, with our DFT code for the band edges and the permittivity, and pydefect 0.10.1 for the correction"}, "notes": ["Charges from +1 to −1 were calculated, in a supercell of 50 atoms whose images lie 10.9 Å apart. There, at one mean-value k-point, away from Γ, VASP relaxed 13 defect structures with PBEsol, and then, with r²SCAN+rVV10, the best at each charge that the defect held. A relaxation stops, often at its first step in the second functional, once it is predicted to gain under 4 meV more in the first or 8 meV in the second, and that gain is counted. One that runs out of steps may have up to 50 meV left. The size correction (after Kumagai and Oba) uses a static permittivity of 7.3 to 11.8 by axis. Of two sites it is on the one that is lowest at a charge of +1, by 1.02 eV in PBEsol. Its other charges were started only there, and on another site its levels may differ."], "caution": "Some of these results are doubtful; see the notes after them.", "values": {"host_band_gap_eV": 1.54, "stable_charges": [1, 0, -1], "transition_levels": [{"charges": "+1/0", "above_valence_band_eV": 0.7, "below_conduction_band_eV": 0.84}, {"charges": "0/-1", "above_valence_band_eV": 0.71, "below_conduction_band_eV": 0.83}], "formation_energy_with_fermi_level_at_valence_band_top_eV": {"+1": 0.39, "0": 1.09, "-1": 1.8}, "formation_energy_with_fermi_level_in_mid_gap_eV": 1.03, "growth_for_these_energies": {"favours_the_defect": "most", "chemical_potentials_from_elements_at_0_K_eV": {"F": -4.12, "Se": -0.48}, "in_equilibrium_with": ["the phases into which the crystal would decompose, in its place", "elemental Ge", "solid GeSe from Alexandria", "solid SiSe₂ (structure by analogy)", "solid SiF₄ from the Materials Project"]}, "unpaired_electrons": {"+1": 0, "0": 1, "-1": 0}, "capture_of_a_carrier": {"charge_before": 0, "captures": "electron", "zero_phonon_line_eV": 0.83, "relaxation_energy_eV": 0.39, "mean_phonon_energy_meV": 17, "huang_rhys_factor": 23.2, "classical_barrier_to_nonradiative_capture_eV": 0.12, "emission_peak_if_radiative_eV": 0.43, "emission_width_at_300_K_eV": 0.34}}, "structure": {"cell": {"a": 11.943, "b": 3.627, "c": 11.646, "beta": 91.08}, "sites": [["Ge", "4i", 0.101, 0, 0.1245], ["Si", "4i", 0.3911, 0, 0.296], ["Se", "4i", 0.1478, 0, 0.5868], ["Se", "4i", 0.312, 0, 0.1205], ["Se", "4i", 0.4155, 0, 0.7193]], "relaxed_in": "r²SCAN+rVV10", "starting_structure": "a calculated one from the Alexandria database"}, "ground_state": {"method": "r²SCAN+rVV10", "program": "our DFT code", "energy_above_hull_meV_per_atom": 63, "magnetic_order": "none"}, "notes_on_the_results": {"notes": ["Aligned by the mean electrostatic potential, HSE06's valence-band top lies 0.28 eV below r²SCAN+rVV10's, and its conduction-band bottom 0.21 eV above r²SCAN+rVV10's, whose gap is 1.05 eV with the supercell's settings. Unless it is said below, a deep level stays put while those edges move, so its depth changes by that edge's shift.", "At a charge of +1, it has 1 Si at 1.61 Å, where Se had 1 Si at 2.24 Å and 1 Ge at 2.52 Å (of which 1 Ge is now 3.47 Å away), and lies 0.7 Å off the site, and one Ge atom has moved 1.0 Å off its site. At a charge of 0, with one unpaired electron and 57% of the atoms' spin on two Ge, it has 1 Si at 1.61 Å, where Se had 1 Si at 2.24 Å and 1 Ge at 2.52 Å (of which 1 Ge is now 3.34 Å away), and lies 0.8 Å off the site, and one Ge atom has moved 1.2 Å off its site. At a charge of −1, it has 1 Si at 1.60 Å, where Se had 1 Si at 2.24 Å and 1 Ge at 2.52 Å (of which 1 Ge is now 3.37 Å away), and lies 0.8 Å off the site, and one Ge atom has moved 1.5 Å off its site.", "These energies put the crystal 63 meV per atom above its competing phases of other formulas, so it is taken as level with them, which narrows the chemical potentials' range or fixes them.", "At a charge of 0 the defect can capture an electron from the conduction-band bottom, which frees 0.83 eV. The atoms then move, by 6.0 amu^½ Å in mass-weighted distance, and give 0.39 eV to phonons, so the emission peaks at 0.43 eV. Of that relaxation, 0.02 eV is the correction for the cell's size, mostly for the ions' polarisation beyond it. The motion and its forces are only those within the cell. By the forces that set off that motion, the phonons' mean energy is 17 meV, and so the Huang–Rhys factor is 23. That makes the band 0.19 eV wide at half its height in the cold, and 0.34 eV at 300 K. The two states' parabolas cross 0.12 eV up, which is the classical barrier to capture without light. Any error in HSE06's gap passes into these energies. Stiff modes rule the phonons' mean energy, so the Huang–Rhys factor is a lower bound. In our tests in GaN, this method's emission peaks were 0.15 to 0.9 eV too low.", "It didn't settle on every site, so a lower one may have been missed.", "F₂ is taken as no richer than at 1000 K and 1 bar, and all else is at 0 K. No growth is in equilibrium with so unstable a crystal. Its own atoms' chemical potentials are on average 0.06 eV higher than those that are used, and one element's may be many times that, which would shift the formation energies, but not the levels.", "The charge 0 is stable by only 0.01 eV, which is within this method's error, so it may not be stable at all. Only the nearest neighbours are listed, so longer bonds may be left out.", "The remaining notes are on the crystal's structure and ground state.", "At its size, the gap in r²SCAN+rVV10 is typically 20 to 40% too narrow, by our tests, and can be under half the real one."], "on_the_method": {"known_error": "Twenty donors' levels were 0.15 eV from measured ones on average, but the seven deeper than 0.1 eV were 0.4 off and the worst 1.4; formation energies were 0.5 eV off for Schottky and Frenkel pairs, nearly all in halides, and a like calculation of neutral oxygen vacancies was 0.8 eV off."}}, "run_times": {"this_property": ["Our DFT code, r²SCAN single point, 2 runs (10 atoms): 9 s (48 k-points) and 18 s (160 k-points) on 4 vCPUs (Intel Xeon 6975P-C).", "Our DFT code, r²SCAN single point with band energies, 3 runs (10 atoms, 48 k-points): from 9 s (bands at 10 k-points) to 17 s (bands at 31 k-points) on 4 vCPUs (Intel Xeon), summing to 42 s.", "Our DFT code, HSE06 single point with band energies (10 atoms, 96 k-points, bands at 2 k-points): 35 min on 16 vCPUs (AMD EPYC).", "Our DFT code, r²SCAN single point with band energies (10 atoms, 96 k-points, bands at 4 k-points): 15 s on 4 vCPUs (AMD EPYC).", "Our DFT code, r²SCAN DFPT Γ-point phonons, permittivity and Born charges with their ground state (10 atoms, 96 k-points, 324-point k-mesh for the density and further k-points of its own for the field's response): 1.9 min on 16 vCPUs (AMD EPYC).", "pydefect, finite-size charge corrections, 14 runs: 2 to 3 s each on 4 vCPUs, summing to 34 s.", "Its runs, timed or not, include those on the perfect crystal, and any on an element, but not those behind its hull of competing phases."]}}